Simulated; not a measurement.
{"formula": "NiTcO2", "space_group": "C2/m", "property": "electric field gradients and quadrupole couplings", "method": {"name": "r²SCAN+U (U = 2.4 eV on Ni)", "program": "our DFT code", "known_error": "In our tests on 74 crystals, none a known magnet or with a U, 83 quadrupole couplings lay typically 10% from the measured ones, but small ones can be far off, and in four salts with nearly degenerate d orbitals Fe's Mössbauer splittings were mostly 1.6 to 3 times too large."}, "notes": ["The gradients are for atoms at rest. Vzz is the tensor's principal value of largest size. A coupling is the size of eQVzz/h, for the isotope's tabulated quadrupole moment Q (Stone, IAEA, INDC(NDS)-0833, 2021). A site's number counts its element's sites in the structure's order.", "The gradient at Ni is less sure than the known error says. In our repeats of gradients over 0.3 × 10²¹ V/m² that passed our other checks, our DFT code's and VASP's sizes differed by over a quarter at 17 of 48 sites of Ni and 12 of 44 of Ir, against 4% of all others.", "The gradients are those of the magnetic state, whose order, uneven filling of the orbitals or slight distortion can give a site a gradient or an asymmetry that the structure's symmetry forbids. Where it makes a site's atoms differ, the largest is given. An NQR line leaves out the hyperfine field of that order, which would split it.", "The remaining notes are on the crystal's structure and ground state.", "r²SCAN+U can choose the wrong magnetic order, or give one to a crystal that really has none."], "caution": "Some of these results are doubtful; see the notes after them.", "structure": {"cell": {"a": 5.429, "b": 11.396, "c": 3.757, "beta": 130.21}, "sites": [["Ni", "4e", 0.25, 0.25, 0], ["Tc", "4i", 0.1742, 0, 0.3893], ["O", "4h", 0, 0.1368, 0.5], ["O", "4h", 0, 0.3833, 0.5]], "relaxed_in": "r²SCAN+U (U = 2.4 eV on Ni)", "starting_structure": "a calculated one from the Alexandria database"}, "values": {"sites": {"Ni": {"Vzz_1e21_V_per_m2": 4.37, "asymmetry": 0.97, "isotope": "61Ni", "quadrupole_coupling_size_MHz": 17.1, "highest_NQR_line_MHz": 9.82}, "Tc": {"Vzz_1e21_V_per_m2": 23.2, "asymmetry": 0.17, "isotope": "99Tc", "quadrupole_coupling_size_MHz": 72.3, "highest_NQR_line_MHz": 12.0}, "O1": {"Vzz_1e21_V_per_m2": -4.02, "asymmetry": 0.24, "Vzz_axis": "at 45° to its shortest bond (to Ni)", "isotope": "17O", "quadrupole_coupling_size_MHz": 2.49, "highest_NQR_line_MHz": 0.738}, "O2": {"Vzz_1e21_V_per_m2": -3.42, "asymmetry": 0.33, "Vzz_axis": "at 78° to its shortest bond (to Tc)", "isotope": "17O", "quadrupole_coupling_size_MHz": 2.12, "highest_NQR_line_MHz": 0.622}}}, "ground_state": {"method": "r²SCAN+U", "program": "our DFT code", "energy_above_hull_meV_per_atom": 208, "magnetic_order": "ferromagnetic"}, "notes_on_the_results": {"notes": ["By Löwdin's projections, O1's p orbital along the axis of Vzz holds 1.75 electrons, and the two across it 1.63 each on average; O2's p orbital along the axis of Vzz holds 1.75 electrons, and the two across it 1.64 each on average. These counts move charge from anions to cations, so they compare only between sites with like neighbours, and to about 0.03 electron. In our tests an imbalance of under 0.2 electron followed the gradient poorly.", "At Ni and Tc, a coarser mesh of k-points may change the gradient by up to a quarter, or by 0.04 × 10²¹ V/m² where it is small.", "Where the asymmetry is near 1, Vzz's sign and axis say little.", "The remaining notes are on the crystal's structure and ground state.", "The lowest calculated mixture of competing phases rests on the fitted energy of Ni, with which that metal's compounds are usually off by 0.1 eV for each of its atoms, and seldom by over 0.3. Alloys and other metal-rich compounds of Ni are left out in r²SCAN+U, and one of them might lower the mixture.", "The electrons with a U may settle in several states, and this is the lowest that a search found in this cell.", "The crystal comes out as a metal with its U, which suits insulators: a U favours moments, and an order of charges or orbitals that would open a gap can be missed."]}, "run_times": {"this_property": ["Our DFT code, r²SCAN+U single point with electric field gradients, 2 runs (8 atoms, spin-polarised): 49 s (2,052 k-points) and 4.0 min (4,200 k-points) on 16 vCPUs (Intel Xeon).", "Our DFT code, r²SCAN+U single point (8 atoms, 1,280 k-points, spin-polarised): 48 s on 16 vCPUs (AMD EPYC).", "Together these used 90 vCPU-minutes."]}}